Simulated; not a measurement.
{"reaction": "BCl2(NEtMe) → BCl2 + NEtMe", "what": "Loss of NEtMe from dichloro(ethylmethylamino)borane as a radical, in the gas", "ligands": {"NEtMe": "ethylmethylamido"}, "about": "Each species is calculated as one uncharged molecule in vacuum, in its lowest form found, whatever its form in a real solid, liquid or vapour. Molecules are chosen to fill series, and some have never been made.", "series": ["Loss of NEtMe from MCl2(NEtMe) as a radical, in the gas", "Loss of X from BCl2X as a radical, in the gas", "Loss of NEtMe from B(NEtMe)Z2 as a radical, in the gas"], "method": {"program": "The DFT code, in Gaussian basis sets, with all electrons and scalar relativity (X2C).", "structures": "Shapes, conformers and spins were searched with the learned potential OrbMol-v2. The lowest few of each spin were then relaxed in PBE0-D3(BJ), which also gave the harmonic vibrations. That used x2c-TZVPPall on C and H, and the energies' basis on other atoms.", "energies": "Single points on those structures, each with a search for lower electronic states, in x2c-TZVPPall (quadruple zeta from K on) with added diffuse functions, and with no counterpoise correction. Open shells are unrestricted, and so is a singlet where that lowers it. Each species has the spin that is lowest in ωB97M-V, which is the main method. ωB97M(2) is a double hybrid.", "CCSD(T)": "On restricted Hartree–Fock orbitals, in x2c-TZVPPall, plus MP2's change on going to x2c-QZVPPall with added diffuse functions. Hf to Hg instead have cc-pwCVTZ-PP and cc-pwCVQZ-PP, with core potentials. The valence is correlated, with any shells just under it, and the rest is frozen. It isn't extrapolated to a complete basis.", "thermal_terms": "An ideal gas at 1 bar, of rigid rotors with PBE0-D3(BJ)'s unscaled harmonic vibrations. The entropy of modes under about 100 cm⁻¹ is damped by Grimme's formula. Only one conformer counts, so entropies and free energies of floppy molecules are rough. All the methods share these terms, and the spin–orbit shift.", "charges_and_bond_orders": "Intrinsic charges and spin populations come from the DFT code's own form of intrinsic atomic orbitals, and bond orders are Wiberg–Mayer indices in similar orbitals.", "spin_orbit_coupling": "Only degenerate radicals' first-order lowering is counted, from their PBE0 orbitals, or for a free atom from the DFT code's built-in PBE atom."}, "check_against_measurements": "This reaction counts as unchecked, as the check had too few cases like it. On 36 measured main-group bond enthalpies (nearly all to H, halogens or alkyls, and none of them to Ga or In), ωB97M-V is off by a mean of 10 kJ/mol (3.1%), and passes the marks that were set beforehand.", "check_of_the_search": "Of 139 random reactions that were searched again, with 2.5 times the effort and other random starts, 0 of 263 species and 2 of 32 saddles came out over 4 kJ/mol lower. The largest fall in a barrier was 41 kJ/mol (13%). The reaction enthalpies moved by a mean of 0.1 kJ/mol (0.04%). That leaves out 1 whose repeat hadn't ended.", "products_less_reactants": {"enthalpy_at_298_K_kJ_per_mol": {"ωB97M-V": 527.0, "PBE0-D3(BJ)": 503.6, "r²SCAN-D4": 480.8, "ωB97M(2)": 529.9, "CCSD(T)": 523.2}, "agreement": "The 5 values agree on its sign. They span 49 kJ/mol, or 9% of ωB97M-V's.", "its_parts_kJ_per_mol": {"ωB97M-V electronic energy": 546.1, "spin–orbit shift": 0.0, "PBE0-D3(BJ) zero-point energy": -22.9, "heating to 298 K": 3.8}, "PBE0-D3(BJ)_entropy_at_298_K_J_per_mol_K": 194, "ωB97M-V_Gibbs_energy_at_1_bar_kJ_per_mol": {"298 K": 469, "500 K": 430, "700 K": 391}, "D3(BJ)_dispersion's_part_of_PBE0's_value_kJ_per_mol": 13.8}, "the_broken_bond_in_PBE0-D3(BJ)": {"ligand": "NEtMe", "distances_Å": {"B–N": 1.387}, "bond_order": 1.32, "relaxed_force_constant_N_per_m": 669, "ligand's_intrinsic_charge_e": 0.03, "ligand's_Bader_charge_e": -0.67, "electronic_energy_to_part_the_unrelaxed_fragments_kJ_per_mol": 541, "their_relaxation_afterwards_kJ_per_mol": {"the rest": -10, "the ligand": -10}}, "ceilings_on_the_rate": {"method": "A rough ceiling, as no path was searched: the equilibrium constant, times the rate at which the two products would rejoin if every collision of hard spheres 5 Å across did so, and at most kT/h. A barrier to rejoining, a change of spin or the need to line up makes the real rate lower, perhaps by powers of ten. It's the forward rate alone, in the high-pressure limit, so a small molecule at a reactor's pressure can be far slower, and a surface far faster. The rates aren't checked against measurements, and an error of 10 kJ/mol changes one 8-fold at 300 °C. The methods share their entropies, whose error can be tenfold too, and isn't in the spread.", "200 °C": {"log10_of_the_rate_per_s": {"ωB97M-V": -38.2, "PBE0-D3(BJ)": -35.6, "r²SCAN-D4": -33.1, "ωB97M(2)": -38.5, "CCSD(T)": -37.8}, "spread_across_methods_in_powers_of_ten": 5.4, "in_ωB97M-V": {"set_by": "the products' parting", "ΔH_kJ_per_mol": 526, "log10_of_the_prefactor_of_exp(−ΔH/RT)_per_s": 19.9}}, "300 °C": {"log10_of_the_rate_per_s": {"ωB97M-V": -28.1, "PBE0-D3(BJ)": -25.9, "r²SCAN-D4": -23.9, "ωB97M(2)": -28.3, "CCSD(T)": -27.7}, "spread_across_methods_in_powers_of_ten": 4.5, "in_ωB97M-V": {"set_by": "the products' parting", "ΔH_kJ_per_mol": 526, "log10_of_the_prefactor_of_exp(−ΔH/RT)_per_s": 19.8}}, "400 °C": {"log10_of_the_rate_per_s": {"ωB97M-V": -21.0, "PBE0-D3(BJ)": -19.2, "r²SCAN-D4": -17.4, "ωB97M(2)": -21.2, "CCSD(T)": -20.7}, "spread_across_methods_in_powers_of_ten": 3.8, "in_ωB97M-V": {"set_by": "the products' parting", "ΔH_kJ_per_mol": 525, "log10_of_the_prefactor_of_exp(−ΔH/RT)_per_s": 19.8}}}, "species": [{"species": "BCl2(NEtMe)", "name": "dichloro(ethylmethylamino)borane", "formula": "C3H8BCl2N", "spin": "singlet", "starts_relaxed": {"by the learned potential": 32, "by DFT, until clearly higher": 1}, "in_PBE0-D3(BJ)": {"bonds_to_the_centre": [{"ligand": "Cl", "count": 2, "distances_Å": {"B–Cl": 1.769}, "bond_order": 1.11, "relaxed_force_constant_N_per_m": 322, "ligand's_intrinsic_charge_e": -0.12}, {"ligand": "NEtMe", "count": 1, "distances_Å": {"B–N": 1.387}, "bond_order": 1.32, "relaxed_force_constant_N_per_m": 669, "ligand's_intrinsic_charge_e": 0.03}], "angles_degrees": {"Cl–B–Cl": [117], "Cl–B–N": [121, 122]}, "centre's_charge_e": {"intrinsic": 0.21, "Bader": 2.11}, "dipole_moment_D": 3.2, "highest_filled_level_eV": -7.49, "orbital_gap_eV": 7.2, "zero_point_energy_kJ_per_mol": 312.5, "entropy_at_298_K_J_per_mol_K": 391, "strongest_harmonic_infrared_bands_[cm⁻¹,km/mol]": [[952, 228], [1165, 69], [1233, 85], [1549, 208], [3053, 57]], "atoms_Å": "B 0.000 0.000 0.000; Cl -1.708 -0.315 -0.334; Cl 1.055 0.223 -1.403; C 2.182 1.809 1.840; C 1.902 0.339 1.583; N 0.498 0.072 1.292; C -0.323 -0.061 2.478; H 3.234 1.955 2.092; H 1.584 2.195 2.667; H 1.958 2.399 0.951; H 2.505 -0.011 0.747; H 2.180 -0.259 2.455; H -0.245 0.833 3.102; H -1.365 -0.201 2.206; H 0.006 -0.919 3.070"}}, {"species": "BCl2", "name": "boron dichloride", "formula": "BCl2", "spin": "doublet", "⟨S²⟩_in_ωB97M-V": 0.752, "starts_relaxed": {"by the learned potential": 8, "by DFT, until clearly higher": 3}, "in_PBE0-D3(BJ)": {"bonds_to_the_centre": [{"ligand": "Cl", "count": 2, "distances_Å": {"B–Cl": 1.719}, "bond_order": 1.35, "relaxed_force_constant_N_per_m": 373, "ligand's_intrinsic_charge_e": -0.01}], "angles_degrees": {"Cl–B–Cl": [125]}, "centre's_charge_e": {"intrinsic": 0.02, "Bader": 1.42}, "centre's_intrinsic_spin_population": 0.88, "dipole_moment_D": 0.28, "highest_filled_level_eV": -6.45, "orbital_gap_eV": 4.4, "zero_point_energy_kJ_per_mol": 11.9, "entropy_at_298_K_J_per_mol_K": 270, "strongest_harmonic_infrared_bands_[cm⁻¹,km/mol]": [[282, 1], [703, 19], [1008, 388]], "atoms_Å": "B 0.000 0.000 0.000; Cl -1.614 -0.338 0.486; Cl 0.955 -0.980 -1.041"}}, {"species": "NEtMe", "name": "ethylmethylaminyl radical", "formula": "C3H8N", "smiles": "CC[N]C", "spin": "doublet", "⟨S²⟩_in_ωB97M-V": 0.754}], "run_times": ["search over shapes, conformers and spins, with the learned potential OrbMol-v2, 3 runs (3 to 15 atoms): 9 to 77 s each on 4 vCPUs (AMD EPYC, Intel Xeon).", "PBE0-D3(BJ) relaxations and vibrations, in the DFT code (15 atoms): 90 s on 8 vCPUs (AMD EPYC).", "single points in four functionals, with PBE0's charges and bond orders, in the DFT code (15 atoms): 63 s on 8 vCPUs (AMD EPYC).", "PBE0-D3(BJ) relaxations and vibrations, in the DFT code, 2 runs (3 to 12 atoms): 32 to 58 s each on 4 vCPUs (AMD EPYC, Intel Xeon).", "single points in four functionals, with PBE0's charges and bond orders, in the DFT code, 2 runs (3 to 12 atoms): 13 to 47 s each on 4 vCPUs (AMD EPYC).", "CCSD(T) in a triple-zeta basis, and MP2 in a quadruple-zeta one, in the DFT code (15 atoms): 108 s on 16 vCPUs (AMD EPYC).", "CCSD(T) in a triple-zeta basis, and MP2 in a quadruple-zeta one, in the DFT code (3 atoms): 8 s on 4 vCPUs (AMD EPYC).", "CCSD(T) in a triple-zeta basis, and MP2 in a quadruple-zeta one, in the DFT code (12 atoms): 94 s on 8 vCPUs (AMD EPYC).", "PBE0-D3(BJ) single points of the two unrelaxed fragments, in the DFT code (12 atoms): 12 s on 4 vCPUs (AMD EPYC)."]}